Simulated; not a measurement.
{"formula": "AlP", "space_group": "F-43m", "property": "point defect", "of": {"defect": "P vacancy"}, "method": {"name": "DD-RSH-CAM supercell at one k-point, with the atoms relaxed from where r²SCAN left them after a search in PBEsol, and corrected for its size, with r²SCAN's changes of energy in a larger supercell of 128 atoms", "program": "VASP 6.6.1, with our DFT code for the band gap and the permittivities, and pydefect 0.10.1 for the correction", "known_error": "Seven anion vacancies' levels were 0.2 eV from measured ones on average; those tests had no larger supercell and no relaxation in the hybrid."}, "notes": ["The remaining notes are on the crystal's structure and ground state.", "The gap in r²SCAN is typically 20 to 30% too narrow, by our tests."], "caution": "Some of these results are doubtful; see the notes after them.", "values": {"host_band_gap_eV": 2.5, "stable_charges": [3, 1, 0, -1], "further_charges_may_be_stable": true, "transition_levels": [{"charges": "+3/+1", "above_valence_band_eV": 0.62, "below_conduction_band_eV": 1.88}, {"charges": "+1/0", "above_valence_band_eV": 1.98, "below_conduction_band_eV": 0.52}, {"charges": "0/-1", "above_valence_band_eV": 1.99, "below_conduction_band_eV": 0.51}]}, "structure": {"cell": {"a": 5.479}, "sites": [["Al", "4a", 0, 0, 0], ["P", "4c", 0.25, 0.25, 0.25]], "relaxed_in": "r²SCAN", "starting_structure": "a measured one from the Crystallography Open Database"}, "ground_state": {"method": "r²SCAN", "program": "our DFT code", "energy_above_hull_meV_per_atom": 0, "magnetic_order": "none"}, "notes_on_the_results": {"notes": ["Charges from +3 to −3 were calculated, in a supercell of 54 atoms whose images lie 11.6 Å apart. There, at one mean-value k-point, away from Γ, VASP relaxed 20 defect structures with PBEsol, and then, with r²SCAN, the best at each charge that the defect held. A relaxation stops, often at its first step in the second functional, once it is predicted to gain under 4 meV more in the first or 8 meV in the second, and that gain is counted. One that runs out of steps may have up to 50 meV left. The size correction (after Kumagai and Oba) uses a static permittivity of 9.5.", "VASP then relaxed the perfect cell and seven of the defect's structures in DD-RSH-CAM, on the same lattice. The perfect cell's atoms hardly moved. The valence-band top is the perfect cell's highest level, moved by r²SCAN's step from its k-point to the true top, and the gap of 2.5 eV is DD-RSH-CAM's by our DFT code. DD-RSH-CAM's share of exact exchange falls from 100% at short range to 14% at long range, which is the inverse of the crystal's electronic permittivity, and is half way between at 0.4 Å.", "With r²SCAN, VASP also relaxed the states that are stable or nearly so in a larger supercell, of 128 atoms whose images lie 15.5 Å apart, and corrected them likewise. That changed their energies by −0.03 eV at +3, +0.05 eV at +2, +0.06 eV at +1, +0.06 eV at 0 and −0.11 eV at −1. DD-RSH-CAM wasn't run in that cell, and its energies at those charges are given the same changes. A still larger cell might move a level by up to as much again, either way.", "As the Fermi level rises through the gap, the defect's charge goes from +3 to +1, then 0, then −1. (+3/+1) lies 0.62 eV above the valence-band top and 1.88 eV below the conduction-band bottom. It takes more than one electron at once, but there the charge +2 lies 0.04 eV higher, so near that a negative U isn't shown. (+1/0) lies 1.98 eV above the valence-band top and 0.52 eV below the conduction-band bottom. (0/−1) lies 1.99 eV above the valence-band top and 0.51 eV below the conduction-band bottom.", "Counting from the valence-band top, the study from r²SCAN's energies, in HSE06's gap of 2.3 eV, has (+3/+2) at 0.45 eV; (+2/+1) at 0.45 eV; (+1/0) at 1.80 eV; (0/−1) at 1.93 eV. That puts (+3/+2) 1.84 eV, (+2/+1) 1.84 eV, (+1/0) 0.49 eV and (0/−1) 0.36 eV below HSE06's conduction-band bottom.", "At a charge of +3, its 4 nearest Al (at first 2.37 Å away) move about 0.55 Å outwards. At a charge of +1, its 4 nearest Al (at first 2.37 Å away) move about 0.05 Å outwards. At a charge of 0, with one unpaired electron and 58% of the atoms' spin on two Al, its 4 nearest Al (at first 2.37 Å away) move about 0.15 Å inwards. At a charge of −1, its 4 nearest Al (at first 2.37 Å away) move about 0.3 Å inwards.", "The defect's own relaxation in DD-RSH-CAM gained 0.01 eV at +3, 0.00 eV at +2, 0.01 eV at +1, 0.01 eV at 0, 0.02 eV at −1, 0.02 eV at −2 and 0.02 eV at −3.", "The following capture's numbers are only for information, and aren't settled, since one of its two states isn't counted as stable. At a charge of +3 the defect can capture an electron from the conduction-band bottom, which frees 1.84 eV. The atoms then move, by 2.8 amu^½ Å in mass-weighted distance, and give 0.43 eV to phonons, so the emission peaks at 1.41 eV. Of that relaxation, 0.02 eV is the correction for the cell's size, mostly for the ions' polarisation beyond it. The motion and its forces are only those within the cell. By the forces that set off that motion, the phonons' mean energy is 22 meV, and so the Huang–Rhys factor is 20. That makes the band 0.23 eV wide at half its height in the cold, and 0.36 eV at 300 K. The two states' parabolas cross 1.2 eV up, which is the classical barrier to capture without light. Any error in DD-RSH-CAM's gap passes into these energies. This capture is at the level (+3/+2), 0.66 eV above the valence-band top and 1.84 eV below the conduction-band bottom. That isn't among the levels above, since the state at a charge of +2 misses being stable by 0.04 eV where it comes nearest. In that state, with one unpaired electron and 59% of the atoms' spin on four Al, its 4 nearest Al (at first 2.37 Å away) move about 0.3 Å outwards.", "The charge 0 is stable by only 0.01 eV, which is within this method's error, so it may not be stable at all."]}, "run_times": {"this_property": ["Our DFT code, r²SCAN DFPT permittivity and Born charges with their ground state (2 atoms, 6×6×6 k-mesh, 6×6×6 k-mesh for the density and further k-points of its own for the field's response): 5 s on 4 vCPUs (AMD EPYC 9R45).", "Our DFT code, RPA@r²SCAN dielectric matrix at one q-point with its ground state (2 atoms, 2×2×2 k-mesh, 369 empty bands, 150 eV screening cutoff): 2 s on 4 vCPUs (AMD EPYC).", "Our DFT code, DD-RSH-CAM single point (2 atoms, 6×6×6 k-mesh): 4 s on 16 vCPUs (AMD EPYC).", "Our DFT code, DD-RSH-CAM's screened stand-in single point with band energies (2 atoms, 6×6×6 k-mesh, bands at 2 k-points): 6 s on 16 vCPUs (AMD EPYC).", "Our DFT code, r²SCAN single point (2 atoms, 6×6×6 k-mesh): 3 s on 4 vCPUs (Intel Xeon).", "Our DFT code, HSE06 single point with band energies (2 atoms, 6×6×6 k-mesh, bands at 2 k-points): 7 s on 16 vCPUs (Intel Xeon).", "Our DFT code, r²SCAN single point with band energies (2 atoms, 432 k-points, bands at 4 k-points): 3 s on 4 vCPUs (Intel Xeon).", "Our DFT code, r²SCAN DFPT Γ-point phonons, permittivity and Born charges with their ground state (2 atoms, 6×6×6 k-mesh, 6×6×6 k-mesh for the density and further k-points of its own for the field's response): 7 s on 4 vCPUs (Intel Xeon).", "pydefect, finite-size charge corrections, 35 runs: 2 to 3 s each on 4 vCPUs (Intel Xeon), summing to 71 s.", "Its runs, timed or not, include those on the perfect crystal, and the semilocal search for the defect's structures."]}}